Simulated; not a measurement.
{"formula": "LuRu2", "space_group": "P6_3/mmc", "property": "relaxed structure and formation energy", "method": {"name": "r²SCAN", "program": "dft", "known_error": "On alloys and other crystals with few anions or none in our tests, it missed measured formation enthalpies by 0.05 eV per atom and volumes by 1.5% on average. Its competing phases and elements may have used one too. Put on one zero, their energies agreed within 0.13 meV per atom in nine of ten, but about one magnetic run in fifty ended in another state."}, "notes": ["A learned potential took the relaxation's first steps, and DFT finished it. No distortion of lower symmetry was looked for, except any that an order of spins or orbitals brings, so the crystal may be unstable against one.", "The hull is built from a list of measured and predicted phases of these elements, in the same method. Most of those were relaxed by a learned potential and then loosely by DFT, which in a few left the potential's cell as it was.", "In our tests the cohesive energies of 22 transition metals missed by 0.4 eV per atom on average, and a compound carries its elements' errors in proportion.", "The states at the Fermi level are averaged over about 0.1 eV.", "A label such as Ru1 counts that element's sites, in the structure's order.", "The formation energy is relative to hcp Lu (ferromagnetic in r²SCAN, unlike the real metal; the moments lower it by about 25 meV per atom) and hcp Ru."], "caution": "Some of these results are doubtful; see the notes after them.", "values": {"formation_energy_eV_per_atom": -0.393, "energy_above_hull_meV_per_atom": 0, "cohesive_energy_eV_per_atom": 6.03, "band_gap_eV": 0.0, "states_at_fermi_level_per_eV_per_atom": 1.0, "unenhanced_sommerfeld_coefficient_mJ_per_K2_per_mol_of_atoms": 2.35, "density_g_per_cm3": 12.29, "volume_Å3_per_atom": 16.99, "magnetic_order": "ferromagnetic", "kind_of_order_is_decided_in_this_method": false, "net_moment_μB_per_formula_unit": 0.21, "dimensions_of_bonding": 3, "is_polar": false, "nearest_neighbours_Å": {"Ru–Ru": 2.51, "Lu–Ru": 3.05}, "neighbours": {"Lu": "12 Ru (9 at 3.05 and 3 at 3.14 Å) and 4 Lu at 3.21 Å", "Ru1": "6 Ru at 2.68 Å and 6 Lu at 3.05 Å [icosahedron]", "Ru2": "6 Ru (2 at 2.51, 2 at 2.66 and 2 at 2.68 Å) and 6 Lu (4 at 3.05 and 2 at 3.14 Å) [icosahedron]"}, "lowest_mixture_of_other_formulas": [{"formula": "LuRu", "space_group": "Pm-3m", "share_of_atoms": 0.667, "formation_energy_eV_per_atom": -0.447, "structure_is_from": "the Materials Project"}, {"formula": "Ru", "share_of_atoms": 0.333}], "energy_above_that_mixture_meV_per_atom": -95}, "measured": ["Measured: band gap 0 eV (C14, a metal, no gap)."], "structure": {"cell": {"a": 5.177, "c": 8.783}, "sites": [["Lu", "4f", "1/3", "2/3", 0.067], ["Ru", "2a", 0, 0, 0], ["Ru", "6h", 0.8284, 0.6568, 0.25]], "relaxed_in": "r²SCAN", "before_relaxation": {"source": "a calculated one from the Materials Project", "space_group": "P6_3/mmc", "cell": {"a": 5.172, "c": 8.8}, "sites": [["Lu", "4f", "1/3", "2/3", 0.0673], ["Ru", "2a", 0, 0, 0], ["Ru", "6h", 0.8285, 0.657, 0.25]]}}, "notes_on_the_results": {"notes": ["Learned potentials relaxed some other structures of this formula and put them higher, and DFT didn't calculate them, so one may still be lower. The nearest is in space group Fd-3m, and is estimated to lie about 45 meV per atom higher.", "The relaxed crystal is itself among the listed phases, one from the Materials Project, and the Materials Project or the COD lists a sample in its space group.", "The magnetic order is undecided, since the lowest states are too close to rank with confidence. DFT often gives a metal weak moments that the real one lacks, so this one's may not be real."]}, "run_times": {"relaxation_and_ground_state": ["r²SCAN single point, 9 runs (12 atoms): from 13 s (320 k-points, light settings) to 2.3 min (320 k-points, spin-polarised, light settings) on 4 vCPUs (AMD EPYC), summing to 6.2 min.", "r²SCAN single point, 3 runs (12 atoms, spin-polarised): from 22 s (600 k-points) to 49 s (320 k-points, light settings) on 16 vCPUs (AMD EPYC), summing to 1.7 min.", "r²SCAN relaxation, 2 runs (12 atoms, 245 k-points, spin-polarised, 5 steps): 22 to 24 s each on 16 vCPUs (AMD EPYC).", "r²SCAN single point with band energies (12 atoms, 600 k-points, bands at 125 k-points, spin-polarised): 45 s on 16 vCPUs (AMD EPYC).", "Together these used 76 vCPU-minutes."]}}